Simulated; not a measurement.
{"series": "Sr through openings in monolayer 1T-PtSe₂", "what_changes": "the opening", "about": "These values are gathered from the members' own records, and the series may have further members that aren't given here. A pair of members is compared in the methods that have both. The methods disagree on it if two put it in opposite orders, each by more than any stated margin, and it's otherwise too close to tell if one is within that margin. Signs are counted likewise. A percentage is null where the mean size is within the margin. Agreement between methods doesn't show that they're right.", "quantities": [{"quantity": "the barrier for one neutral atom to pass through, from where it lands on the upper face (0 where it falls into the opening; a low one can hide a deep trap, as it leaves out the energy to get away), in eV"}, {"quantity": "the atom's binding energy in the deepest minimum that was found at the opening with the sheet's atoms in their places, from the free atom (positive where it binds), in eV", "methods_and_checks": ["Plane-wave PAW DFT in our DFT code, on a neutral, free-standing sheet. r²SCAN+rVV10 (in TaS₂ and NbS₂, rev-vdW-DF2) relaxed the minima and paths, which the learned potential PET-MAD-S 1.6 proposed, and the other functionals are single points at its structures. The barriers are unchecked, as we found no measured one for a metal's passage through a known opening. Against related measurements, mostly on supported sheets or bulk crystals, r²SCAN+rVV10 missed two of our marks. Taking a top under the free atom's energy plus 0.3 eV as passable, it gave 4 of 5 reported outcomes (3 of them inferred with DFT's help), but not the only one that was blocked, Au at bilayer silica. For K on graphene it gave a binding 46% (0.46 eV) stronger, and a height just over 7% lower, than those on graphite, against marks of 25% and 7%. It met our marks on 6 bond lengths in graphene's holes (1.2% off on average; 4 are EXAFS fits of N-doped carbon powders) and on adatoms' sites and magnetism (5 of 6 right, but not Co's site). The search can miss a lower path or minimum. A second one, with other random starts and twice the effort, moved 5 of 58 random cases' barriers by over 0.1 eV: one down by 0.4 eV (53%), and four up by 8 to 14%. Another learned potential led DFT to a barrier over 0.1 eV lower in 2 of 27 (by 4 to 5%), and to such a deeper minimum in 1 of 28 (by 7% of its binding). Cells about twice as large moved 10 barriers by 0.05 eV on average (1.5% of their mean, but 45% of the smallest), and their binding energies by up to 7%, though the cases that depend most on the k-mesh weren't among them. In 4 cases VASP, on the same structures, differed by up to 0.02 eV in the barrier (at most 8%) and up to 0.13 eV in the binding energy (29% of that one)."], "members": [{"member": "no defect", "note": "The finer k-mesh moved r²SCAN+rVV10's barrier from 2.72 to 3.01 eV, so it probably depends on the cell's size too.", "r²SCAN+rVV10": 2.78, "HSE06+rVV10": 2.67, "rev-vdW-DF2": 2.24, "RPBE": 1.71}, {"member": "one Pt vacancy", "note": "At the landing from above the guest has pulled one of the sheet's atoms from its place, so the opening has changed.", "r²SCAN+rVV10": 6.46, "HSE06+rVV10": 6.22, "rev-vdW-DF2": 5.56, "RPBE": 4.9}, {"member": "one Se vacancy in the upper face", "r²SCAN+rVV10": 4.56, "HSE06+rVV10": 4.44, "rev-vdW-DF2": 3.82, "RPBE": 3.18}, {"member": "two Se vacancies, one in each face and as close as they can be", "r²SCAN+rVV10": 5.09, "HSE06+rVV10": 4.92, "rev-vdW-DF2": 4.43, "RPBE": 3.81}], "agreement": {"margin": 0.1, "all methods": {"on_each_member's_sign": {"agree": 4, "disagree": 0}, "on_each_pair's_order": {"agree": 6, "disagree": 0}}, "HSE06+rVV10 against r²SCAN+rVV10": {"on_each_member's_sign": {"agree": 4, "disagree": 0}, "on_each_pair's_order": {"agree": 6, "disagree": 0}, "mean_difference": -0.16, "mean_absolute_difference_as_percent_of_the_mean_size": 3.4, "mean_absolute_difference_in_changes_between_members_as_percent_of_their_mean_size": 3.8}, "rev-vdW-DF2 against r²SCAN+rVV10": {"on_each_member's_sign": {"agree": 4, "disagree": 0}, "on_each_pair's_order": {"agree": 6, "disagree": 0}, "mean_difference": -0.71, "mean_absolute_difference_as_percent_of_the_mean_size": 15.0, "mean_absolute_difference_in_changes_between_members_as_percent_of_their_mean_size": 10.0}, "RPBE against r²SCAN+rVV10": {"on_each_member's_sign": {"agree": 4, "disagree": 0}, "on_each_pair's_order": {"agree": 6, "disagree": 0}, "mean_difference": -1.32, "mean_absolute_difference_as_percent_of_the_mean_size": 28.0, "mean_absolute_difference_in_changes_between_members_as_percent_of_their_mean_size": 13.6}}}]}